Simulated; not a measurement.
{"material": "amorphous SiO₂/largely crystalline HfO₂ with an oxide layer of 50% Tb and 50% Tm", "family": "dipole layers between amorphous silica and largely crystalline hafnia", "design": {"dopant": "Tb", "codopant": "Tm", "share": 50}, "added_cations_1e14_per_cm2": {"Tb": 3.63, "Tm": 3.63}, "method": "Learned potentials made this structure. NEP89 quenched the two films, and PET-MAD relaxed them, and then, with every mass set to 25 u, melted the middle of the stack at 5000 K, held it at 3200 K for 4.5 ps, cooled it to 1400 K in 9 ps and then to 100 K, and relaxed it. r²SCAN in our DFT code at 500 eV (PAW, Γ point, dipole correction) then relaxed it for up to 12 steps, towards 0.12 eV/Å. Atoms tagged 0 stayed where the potentials put them, and those tagged 2 moved as one body. The undoped stacks' and crystalline oxides' values were calculated beforehand in our DFT code, with the same PAW files. A threshold shift is the vacuum step of a blank, which is the same stack with a layer of HfO₂, less this stack's. The learned potential is poor for open 4f shells, so it melted Y in place of Tb, and only the DFT relaxation tells the two apart. There Tb is trivalent, with its 4f electrons held in the core, so their levels are left out of the gap. The learned potential is poor for open 4f shells, so it melted Lu in place of Tm, and only the DFT relaxation tells the two apart. There Tm is trivalent, with its 4f electrons held in the core, so their levels are left out of the gap.", "check_against_measurements": "This method missed its check: for six elements, differences between mean shifts were 0.32 V off, where 0.25 was allowed and predicting no change gives 0.44. That supports a large change's direction, and not its size. The other quantities are unchecked. No measured shift was compared for Tb. No measured shift was compared for Tm.", "limits": "There is no silicon channel, gate metal or fixed charge, and the layer was put at the interface by hand. The potentials have no explicit long-range electrostatics. PET-MAD's energies favour large dipoles more than r²SCAN's do, so it probably exaggerates differences between layers. The slab's free faces can set its gap. The melt's height is fixed by an assumed volume for each oxide, which the added thickness mostly repeats.", "note": "This is one small glass. Its step scatters from glass to glass by 0.6 to 1.2 V, depending on the layer, so only the mean of many is a prediction. A state's shares are as our DFT code divides it among the atoms, and another division would give other shares.", "caution": "Some of these results are doubtful; see the notes after them.", "zero_of_the_shifts": "The blank only adds HfO₂ to HfO₂, which should shift nothing, yet its vacuum step lies 0.26 ± 0.05 V from that of the stack with no layer, for an unknown cause. So the zero of these shifts is unsure by about that much, and those from the blank were mostly more negative than the measured ones.", "threshold_shift_of_all_cells_V": {"mean": -0.295, "standard_error": 0.077, "cells": 128, "mean_from_the_stack_with_no_layer": -0.03}, "r2SCAN": {"vacuum_step_hafnia_less_silica_eV": -1.925, "slab_gap_eV": 3.451, "highest_filled_state_shares": {"Si": 0.03, "O": 0.95, "Hf": 0.0, "Tb": 0.02, "Tm": 0.0}, "lowest_empty_state_shares": {"Si": 0.0, "O": 0.39, "Hf": 0.61, "Tb": 0.0, "Tm": 0.0}, "threshold_shift_V": 0.299, "largest_force_left_eV_per_angstrom": 0.197, "dopants": {"Tb": {"effective_coordination_number": 5.14, "oxygen_bond_angstrom": 2.246, "share_of_its_oxygens_on_Si": 0.5, "share_of_its_oxygens_on_Hf": 0.5}, "Tm": {"effective_coordination_number": 4.84, "oxygen_bond_angstrom": 2.188, "share_of_its_oxygens_on_Si": 0.59, "share_of_its_oxygens_on_Hf": 0.35}}, "Si_O_Si_bridges": 40, "oxygens_on_one_Si": 16, "O_O_bonds": 0}, "structure_from_the_learned_potentials": {"cell_angstrom": [10.5, 10.5, 29.0], "elements": "Si Si O O Si O O Si O Si Si Si O O O O Si Si O O O O Si O O O O O Si O Si O O O O O Si O Si O Si O O O O O O O O O Si O Si Si Si Si O Si O O O O O Si Si O O O O O O Si O O O O O O Hf O O O O O Hf O O Hf O Hf O O Hf O O O Hf Hf O Hf Hf O O Hf O O O O Hf Hf O Hf Hf Hf O O O O Hf O O O O O O O Hf O Hf Hf O O Hf O O O O Hf Hf Hf O Hf O O O Tb O O O O Tm O Tb O O O Tm O Tb Tm O Tm O Tb", "tags": "10011110111001011101001010100101101010011100011111101000111000010011101011221221211222222111112112122221121222212121111222111111212221212121112211111111111111111111", "positions_angstrom": [[8.693, 2.123, 11.334], [10.06, 7.42, 6.26], [2.42, 7.739, 7.398], [3.767, 8.145, 9.734], [0.546, 0.215, 12.052], [0.818, 3.444, 9.542], [6.44, 4.919, 10.345], [6.4, 3.985, 6.806], [5.655, 0.056, 10.753], [6.492, 0.973, 14.827], [5.15, 6.194, 16.486], [7.18, 6.887, 5.954], [9.618, 8.591, 7.312], [5.798, 0.45, 13.395], [2.889, 2.609, 8.322], [0.848, 10.094, 10.525], [1.076, 4.044, 11.029], [7.764, 4.495, 9.538], [6.654, 5.325, 5.864], [1.727, 5.546, 10.887], [2.307, 5.9, 5.602], [6.117, 7.909, 5.223], [5.018, 4.868, 11.097], [0.992, 3.598, 6.796], [4.051, 4.145, 10.007], [8.722, 7.001, 5.394], [7.2, 8.97, 12.318], [6.251, 1.048, 8.37], [8.091, 9.01, 7.676], [10.121, 4.417, 11.712], [3.432, 8.661, 8.248], [2.764, 1.185, 10.391], [1.879, 3.314, 12.216], [0.709, 1.144, 8.244], [10.23, 7.085, 11.538], [4.889, 4.062, 7.376], [9.253, 5.74, 11.375], [2.571, 5.163, 8.077], [4.986, 8.916, 5.848], [2.31, 7.869, 11.867], [1.802, 0.382, 9.385], [1.766, 0.753, 12.987], [0.806, 8.001, 5.356], [0.138, 6.085, 7.021], [6.625, 2.439, 6.225], [8.128, 5.954, 12.498], [8.008, 0.856, 10.621], [8.78, 5.732, 9.831], [10.178, 1.597, 11.748], [1.141, 6.167, 13.494], [3.824, 7.809, 11.307], [2.778, 10.134, 8.241], [1.288, 6.648, 11.99], [1.266, 2.675, 8.131], [3.678, 4.028, 8.442], [6.469, 0.862, 6.745], [4.539, 6.365, 11.483], [5.88, 9.807, 12.209], [8.474, 3.182, 10.112], [7.447, 4.266, 8.005], [7.717, 10.283, 6.689], [4.834, 8.659, 7.454], [3.55, 8.438, 5.161], [6.869, 0.257, 9.679], [1.484, 5.181, 6.851], [7.299, 7.582, 7.439], [7.91, 0.388, 15.379], [7.62, 9.414, 9.156], [4.071, 6.219, 15.34], [5.354, 0.035, 5.82], [4.553, 8.885, 12.262], [2.321, 7.546, 5.783], [0.841, 0.971, 15.996], [2.151, 6.128, 18.07], [3.611, 4.334, 23.788], [6.056, 7.829, 23.835], [7.818, 0.783, 20.078], [6.376, 6.077, 22.023], [7.493, 0.829, 22.303], [1.022, 8.081, 16.167], [3.655, 6.074, 21.827], [7.81, 9.232, 18.105], [2.339, 9.603, 18.216], [8.91, 9.576, 21.826], [7.494, 4.328, 22.309], [8.864, 7.829, 23.784], [3.61, 0.83, 23.778], [2.244, 7.826, 22.305], [6.051, 0.824, 23.828], [1.068, 4.283, 18.057], [5.29, 9.74, 18.625], [8.95, 7.917, 15.103], [9.105, 9.611, 19.658], [5.257, 2.33, 18.436], [8.858, 0.831, 23.78], [4.917, 7.738, 20.148], [8.401, 6.471, 16.342], [10.158, 6.076, 23.412], [10.28, 9.733, 17.803], [2.245, 4.328, 22.309], [4.909, 9.574, 23.407], [6.375, 2.579, 22.021], [1.13, 9.577, 22.025], [6.513, 4.074, 18.577], [10.229, 4.416, 19.706], [6.055, 4.324, 23.839], [8.102, 4.999, 15.25], [8.903, 2.582, 21.827], [4.907, 6.075, 23.415], [2.241, 0.829, 22.308], [3.654, 2.585, 21.828], [9.066, 6.07, 19.675], [7.496, 7.826, 22.309], [3.695, 2.741, 19.682], [1.126, 6.076, 22.018], [10.401, 0.772, 19.79], [5.546, 4.617, 16.796], [7.7, 7.816, 20.211], [9.192, 2.521, 19.681], [8.862, 4.334, 23.785], [3.658, 9.574, 21.822], [1.124, 2.577, 22.018], [2.868, 0.88, 20.101], [2.379, 7.818, 20.102], [2.409, 4.334, 20.051], [10.198, 7.826, 19.686], [1.11, 0.857, 18.018], [7.746, 4.275, 20.214], [10.157, 9.576, 23.414], [3.618, 6.147, 19.671], [0.806, 7.824, 23.835], [0.8, 0.829, 23.836], [4.906, 2.577, 23.414], [1.233, 4.224, 16.031], [0.805, 4.325, 23.835], [4.923, 4.508, 19.753], [3.614, 7.828, 23.777], [3.677, 9.458, 19.736], [10.156, 2.577, 23.412], [6.316, 7.929, 18.673], [5.421, 0.674, 16.063], [1.073, 7.955, 18.15], [6.38, 9.575, 22.015], [8.904, 6.079, 21.826], [2.583, 2.656, 17.958], [3.567, 1.954, 12.198], [4.663, 6.732, 17.963], [3.26, 2.486, 14.457], [5.13, 3.915, 12.386], [7.478, 6.0, 18.331], [1.26, 2.491, 14.401], [7.855, 2.65, 18.15], [4.432, 2.67, 16.162], [6.439, 7.208, 16.389], [8.027, 2.652, 12.672], [6.299, 2.603, 14.844], [8.832, 8.058, 13.007], [10.484, 2.564, 18.062], [6.788, 0.669, 17.801], [7.055, 4.163, 13.573], [10.018, 6.118, 17.682], [10.004, 9.79, 15.535], [10.198, 9.725, 13.088], [1.925, 6.24, 15.42]]}, "structure_after_r2SCAN": {"cell_angstrom": [10.5, 10.5, 29.0], "elements": "Si Si O O Si O O Si O Si Si Si O O O O Si Si O O O O Si O O O O O Si O Si O O O O O Si O Si O Si O O O O O O O O O Si O Si Si Si Si O Si O O O O O Si Si O O O O O O Si O O O O O O Hf O O O O O Hf O O Hf O Hf O O Hf O O O Hf Hf O Hf Hf O O Hf O O O O Hf Hf O Hf Hf Hf O O O O Hf O O O O O O O Hf O Hf Hf O O Hf O O O O Hf Hf Hf O Hf O O O Tb O O O O Tm O Tb O O O Tm O Tb Tm O Tm O Tb", "tags": "10011110111001011101001010100101101010011100011111101000111000010011101011221221211222222111112112122221121222212121111222111111212221212121112211111111111111111111", "positions_angstrom": [[8.58, 2.206, 11.38], [10.06, 7.42, 6.26], [2.42, 7.739, 7.398], [3.764, 8.13, 9.727], [0.455, 0.353, 11.886], [0.731, 3.51, 9.448], [6.202, 5.359, 10.069], [6.4, 3.985, 6.806], [5.535, -0.085, 10.597], [6.28, 1.161, 14.596], [4.969, 6.44, 16.124], [7.18, 6.887, 5.954], [9.618, 8.591, 7.312], [5.602, 0.663, 13.145], [2.889, 2.609, 8.322], [0.803, 10.09, 10.449], [1.002, 4.18, 10.889], [7.549, 4.676, 9.521], [6.654, 5.325, 5.864], [1.63, 5.687, 10.72], [2.307, 5.9, 5.602], [6.117, 7.909, 5.223], [4.946, 5.014, 11.027], [0.992, 3.598, 6.796], [3.992, 4.139, 10.028], [8.722, 7.001, 5.394], [7.022, 9.061, 12.356], [6.251, 1.048, 8.37], [8.091, 9.01, 7.676], [10.047, 4.542, 11.563], [3.432, 8.661, 8.248], [2.71, 1.194, 10.351], [1.812, 3.47, 12.062], [0.709, 1.144, 8.244], [10.113, 7.237, 11.225], [4.889, 4.062, 7.376], [9.186, 5.853, 11.175], [2.571, 5.163, 8.077], [4.986, 8.916, 5.848], [2.162, 8.004, 11.778], [1.779, 0.372, 9.344], [1.613, 0.928, 12.862], [0.806, 8.001, 5.356], [0.138, 6.085, 7.021], [6.625, 2.439, 6.225], [8.055, 6.067, 12.289], [7.791, 0.99, 10.686], [8.698, 5.798, 9.651], [10.128, 1.713, 11.396], [0.808, 6.357, 13.273], [3.701, 7.868, 11.31], [2.778, 10.134, 8.241], [1.122, 6.801, 11.781], [1.266, 2.675, 8.131], [3.678, 4.028, 8.442], [6.469, 0.862, 6.745], [4.319, 6.396, 11.574], [5.704, 9.863, 12.13], [7.982, 3.436, 10.459], [7.447, 4.266, 8.005], [7.717, 10.283, 6.689], [4.834, 8.659, 7.454], [3.55, 8.438, 5.161], [6.821, 0.241, 9.665], [1.484, 5.181, 6.851], [7.299, 7.582, 7.439], [7.665, 0.565, 15.206], [7.706, 9.462, 9.174], [3.888, 6.433, 14.981], [5.354, 0.035, 5.82], [4.391, 8.945, 12.289], [2.321, 7.546, 5.783], [0.673, 1.211, 15.759], [1.958, 6.364, 17.73], [3.384, 4.58, 23.432], [5.829, 8.074, 23.479], [7.601, 1.029, 19.727], [6.149, 6.322, 21.667], [7.266, 1.075, 21.947], [0.872, 8.37, 15.872], [3.428, 6.319, 21.471], [7.636, 9.432, 17.756], [2.172, 9.833, 17.873], [8.683, 9.822, 21.47], [7.266, 4.574, 21.953], [8.637, 8.075, 23.428], [3.383, 1.075, 23.422], [2.017, 8.072, 21.949], [5.824, 1.07, 23.472], [0.915, 4.498, 17.768], [5.118, 9.99, 18.315], [8.831, 8.143, 14.857], [8.9, 9.851, 19.329], [5.104, 2.565, 18.161], [8.63, 1.077, 23.424], [4.705, 7.973, 19.795], [8.226, 6.733, 16.078], [9.931, 6.322, 23.056], [10.11, 9.969, 17.536], [2.018, 4.574, 21.953], [4.682, 9.82, 23.051], [6.148, 2.825, 21.665], [0.903, 9.823, 21.669], [6.336, 4.323, 18.236], [10.015, 4.685, 19.355], [5.828, 4.57, 23.483], [8.056, 5.175, 15.091], [8.676, 2.828, 21.471], [4.68, 6.321, 23.059], [2.014, 1.074, 21.952], [3.427, 2.83, 21.473], [8.868, 6.343, 19.345], [7.269, 8.072, 21.953], [3.525, 2.993, 19.352], [0.898, 6.322, 21.662], [10.184, 1.015, 19.497], [5.384, 4.872, 16.459], [7.473, 8.062, 19.868], [8.992, 2.774, 19.34], [8.635, 4.58, 23.429], [3.43, 9.82, 21.467], [0.897, 2.823, 21.662], [2.629, 1.131, 19.73], [2.173, 8.064, 19.749], [2.205, 4.572, 19.711], [10.002, 8.091, 19.43], [0.954, 1.084, 17.762], [7.536, 4.516, 19.874], [9.93, 9.822, 23.058], [3.422, 6.396, 19.305], [0.579, 8.07, 23.479], [0.573, 1.074, 23.48], [4.679, 2.823, 23.058], [1.068, 4.462, 15.76], [0.578, 4.57, 23.479], [4.717, 4.772, 19.386], [3.386, 8.073, 23.421], [3.486, 9.703, 19.38], [9.928, 2.823, 23.056], [6.108, 8.174, 18.321], [5.156, 0.877, 15.78], [0.862, 8.194, 17.856], [6.153, 9.821, 21.659], [8.676, 6.325, 21.47], [2.43, 2.914, 17.638], [3.515, 2.082, 12.097], [4.458, 6.986, 17.594], [3.063, 2.697, 14.231], [5.282, 4.015, 12.233], [7.282, 6.248, 18.01], [1.052, 2.729, 14.154], [7.691, 2.918, 17.795], [4.244, 2.912, 15.908], [6.256, 7.449, 16.029], [8.246, 2.559, 12.901], [6.142, 2.79, 14.639], [8.753, 8.176, 12.778], [10.332, 2.795, 17.787], [6.636, 0.902, 17.46], [7.154, 4.238, 13.413], [9.835, 6.491, 17.4], [9.867, 10.017, 15.267], [10.036, 9.923, 12.905], [1.745, 6.497, 15.155]]}, "notes_on_the_results": {"known_limit": "Where our DFT code holds a lanthanide's 4f shell in the core, it uses pslibrary's PAW files with an added f projector. That projector was set by agreement with VASP, so a repeat in VASP isn't wholly independent. "}, "run_times": ["melt and quench of 2 cells with the learned potential PET-MAD, 64 runs (164 atoms): 1,967 to 5,433 s each on 4 vCPUs (AMD EPYC, Intel Xeon).", "r²SCAN relaxation in our DFT code, 128 runs (164 atoms): 155 to 978 s each on 16 vCPUs (AMD EPYC, Intel Xeon).", "HSE06 single point in our DFT code, 4 runs (164 atoms): 608 to 1,750 s each on 16 vCPUs (AMD EPYC, Intel Xeon)."]}